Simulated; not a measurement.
{"formula": "InGaO3", "space_group": "P6_3/mmc", "property": "an insulator's gap by GW with its levels iterated, and r²SCAN's screening held", "method": {"name": "evGW₀, starting from the crystal as relaxed in r²SCAN", "program": "VASP 6.6.1; our DFT code", "as_run": ["evGW₀, by VASP on top of our DFT code's G₀W₀, on the structure that r²SCAN relaxed in our DFT code, without spin–orbit coupling or phonons. The levels in G are iterated, while the orbitals and the screening stay r²SCAN's."], "by_quantity": ["band gap, least direct gap: evGW₀"], "in_general": "The quasiparticle levels are put back into the Green's function until they reproduce themselves, while the orbitals and the screening stay r²SCAN's. That suits s and p semiconductors, and fails where r²SCAN's bands are poor. Spin–orbit coupling and phonons are left out. On nine simple solids it missed measured gaps, with phonons' effect removed, by 0.1 eV on average and 0.4 at worst. Our DFT code calculates the first step and VASP the further cycles. Our own scripts extrapolate the first step in plane waves and k-points, add the cycles' change, and interpolate onto denser bands."}, "notes": ["evGW₀, by VASP on top of our DFT code's G₀W₀, on the structure that r²SCAN relaxed in our DFT code, without spin–orbit coupling or phonons. The levels in G are iterated, while the orbitals and the screening stay r²SCAN's."], "values": {"band_gap_by_evGW₀_in_eV": 3.85, "least_direct_gap_by_evGW₀_in_eV": 4.12}, "structure": {"cell": {"a": 3.321, "c": 12.045}, "sites": [["In", "2a", 0, 0, 0], ["Ga", "2c", "1/3", "2/3", 0.25], ["O", "2b", 0, 0, 0.25], ["O", "4f", "1/3", "2/3", 0.0875]], "relaxed_in": "r²SCAN", "starting_structure": "a measured one from the Crystallography Open Database"}, "notes_on_the_results": {"notes": ["Band gap by evGW₀: 3.85 eV, indirect, from a point near k = (0.22, 0.02, 0) to Γ. The least direct gap is 4.12 eV, at Γ. Here k is in the reciprocal axes of the conventional cell.", "Between the two edge states r²SCAN gives a gap of 2.22 eV, one step of GW from it gives 3.65 and evGW₀ gives 3.85.", "One step keeps only the share Z of the correction, 0.77 at the top and 0.84 at the bottom, and iterating the levels restores part of the rest.", "Convergence: the first step is our DFT code's, extrapolated in its k-mesh and basis, with a remainder that is fitted to higher cutoffs in small cells. What the cycles add to it is VASP's, on 32 k-points with the screening cut off at 100 eV. The numerical error is about ±0.10 eV, its largest part from the first step's extrapolations.", "Spin–orbit coupling changes r²SCAN's gap by under 0.02 eV, which isn't included."], "on_the_method": {"caveats": ["The numerical error is about ±0.10 eV, its largest part from the first step's extrapolations."], "uncertainty_of_the_calculation": {"band gap": "0.1 eV"}}}, "run_times": {"this_calculation": ["Our DFT code, G₀W₀@r²SCAN quasiparticle energies with their ground state, 5 runs (10 atoms): from 9 s (12 k-points, 305 bands, 100 eV screening cutoff) to 65 s (12 k-points, 1,155 bands, 260 eV screening cutoff) on 4 vCPUs, summing to 2.5 min.", "Our DFT code, G₀W₀@r²SCAN quasiparticle energies with their ground state (10 atoms, 128 k-points, 305 bands, 100 eV screening cutoff): 14 s on 16 vCPUs (AMD EPYC).", "Our DFT code, r²SCAN single point with band energies, 2 runs (10 atoms, 98 k-points): 3 s (bands at 1 k-point) and 11 s (bands at 26 k-points) on 4 vCPUs (AMD EPYC).", "Our DFT code, r²SCAN+SOC single point with band energies (10 atoms, 98 k-points, with a search for the band edges over many further k-points): 9 s on 4 vCPUs (Intel Xeon 6975P-C)."]}}